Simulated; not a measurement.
{"formula": "FeSbSe", "space_group": "P2_1/c", "property": "point defect", "of": {"defect": "interstitial H"}, "method": {"name": "HSE06 supercell at one k-point, with the atoms held where r²SCAN left them after a search in PBEsol, and corrected for its size", "program": "VASP 6.6.1, with our DFT code for the band gap and the permittivities, and pydefect 0.10.1 for the correction", "known_error": "This sort of defect wasn't checked systematically, but donors' levels deeper than 0.1 eV were 0.3 eV from measured ones on average, and anion vacancies' 0.5 eV."}, "notes": ["Charges from +1 to −1 were calculated, in a supercell of 72 atoms whose images lie 11.5 Å apart. There, at one mean-value k-point, away from Γ, VASP relaxed 13 defect structures with PBEsol, and then, with r²SCAN, the best at each charge that the defect held. A relaxation stops, often at its first step in the second functional, once it is predicted to gain under 4 meV more in the first or 8 meV in the second, and that gain is counted. One that runs out of steps may have up to 50 meV left. The size correction (after Kumagai and Oba) uses a static permittivity of 34 to 36 by axis.", "Only its likeliest places were calculated, so a lower one may have been missed."], "caution": "Some of these results are doubtful; see the notes after them.", "structure": {"cell": {"a": 6.205, "b": 6.099, "c": 6.211, "beta": 113.35}, "sites": [["Fe", "4e", 0.2096, 0.0089, 0.202], ["Sb", "4e", 0.3569, 0.638, 0.1248], ["Se", "4e", 0.1461, 0.1376, 0.8278]], "relaxed_in": "r²SCAN", "starting_structure": "a calculated one from the Materials Project"}, "values": {"stable_charges": null, "transition_levels": null}, "ground_state": {"method": "r²SCAN", "program": "our DFT code", "energy_above_hull_meV_per_atom": 137, "magnetic_order": "none"}, "notes_on_the_results": {"notes": ["VASP then ran HSE06 on two of the defect's structures and on the perfect cell, with the atoms held. Those are the states that were stable in r²SCAN or might become so, and the hybrid hasn't tested any other charge. The valence-band top is the perfect cell's highest level, moved by r²SCAN's step from its k-point to the true top, and the gap of 1.2 eV is HSE06's by our DFT code. These values leave out spin–orbit coupling, which hardly changes the ground state's gap.", "Its levels in HSE06 aren't settled, since not every run finished soundly.", "Counting from the valence-band top, the study from r²SCAN's energies, in the same gap, has (+1/0) at 0.90 eV.", "These further numbers aren't settled. HSE06 has only a state at a charge of +1, and so no level.", "The remaining notes are on the crystal's structure and ground state.", "Without spin–orbit coupling, a narrow gap in r²SCAN of a compound of Sb, Te, Hg or Tl can be too wide as well as too narrow."]}, "run_times": {"this_property": ["Our DFT code, r²SCAN single point (12 atoms, 48 k-points): 12 s on 4 vCPUs (AMD EPYC).", "Our DFT code, HSE06 single point with band energies (12 atoms, 72 k-points, bands at 8 k-points): 4.6 min on 16 vCPUs (AMD EPYC).", "Our DFT code, HSE06 single point (12 atoms, 72 k-points): 1.9 min on 16 vCPUs (AMD EPYC).", "Our DFT code, r²SCAN single point with band energies (12 atoms, 96 k-points, bands at 4 k-points): 15 s on 4 vCPUs (AMD EPYC).", "Our DFT code, r²SCAN DFPT Γ-point phonons, permittivity and Born charges with their ground state (12 atoms, 180 k-points, further k-points of its own for the field's response): 4.6 min on 16 vCPUs (Intel Xeon).", "pydefect, finite-size charge corrections, 14 runs: 2 to 3 s each on 4 vCPUs, summing to 37 s.", "Its runs, timed or not, include those on the perfect crystal, and the semilocal search for the defect's structures."]}}